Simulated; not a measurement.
{"formula": "Ni6SbSe2", "space_group": "I4mm", "property": "electric field gradients and quadrupole couplings", "method": {"name": "r²SCAN", "program": "our DFT code", "known_error": "In our tests on 74 crystals, none a known magnet or with a U, 83 quadrupole couplings lay typically 10% from the measured ones, but small ones can be far off, and in four salts with nearly degenerate d orbitals Fe's Mössbauer splittings were mostly 1.6 to 3 times too large."}, "notes": ["The gradients are for atoms at rest. Vzz is the tensor's principal value of largest size. A coupling is the size of eQVzz/h, for the isotope's tabulated quadrupole moment Q (Stone, IAEA, INDC(NDS)-0833, 2021). A site's number counts its element's sites in the structure's order.", "Spin–orbit coupling is left out, which can move the gradients at and beside Sb. In our tests it moved some heavy elements' by next to nothing, and Bi's in Bi₂Se₃ by over half.", "The gradient at Ni1, Ni2, Ni3 and Ni4 is less sure than the known error says. In our repeats of gradients over 0.3 × 10²¹ V/m² that passed our other checks, our DFT code's and VASP's sizes differed by over a quarter at 17 of 48 sites of Ni and 12 of 44 of Ir, against 4% of all others.", "The gradients are those of the magnetic state, whose order, uneven filling of the orbitals or slight distortion can give a site a gradient or an asymmetry that the structure's symmetry forbids. Where it makes a site's atoms differ, the largest is given. An NQR line leaves out the hyperfine field of that order, which would split it."], "caution": "Some of these results are doubtful; see the notes after them.", "structure": {"cell": {"a": 3.686, "c": 18.436}, "sites": [["Ni", "2a", 0, 0, 0], ["Ni", "2a", 0, 0, 0.3], ["Ni", "4b", 0, 0.5, 0.0992], ["Ni", "4b", 0, 0.5, 0.3991], ["Sb", "2a", 0, 0, 0.498], ["Se", "2a", 0, 0, 0.176], ["Se", "2a", 0, 0, 0.8158]], "relaxed_in": "r²SCAN", "starting_structure": "a calculated one, made by putting other elements into a structure from the Materials Project or the Crystallography Open Database and relaxing it with the learned potential PET-OMat"}, "values": {"sites": {"Ni1": {"Vzz_1e21_V_per_m2": -3.23, "asymmetry": 0.0, "isotope": "61Ni", "quadrupole_coupling_size_MHz": 12.7, "highest_NQR_line_MHz": 6.33}, "Ni2": {"Vzz_1e21_V_per_m2": -3.36, "asymmetry": 0.0, "isotope": "61Ni", "quadrupole_coupling_size_MHz": 13.2, "highest_NQR_line_MHz": 6.58}, "Ni3": {"Vzz_1e21_V_per_m2": 1.17, "asymmetry": 0.51, "isotope": "61Ni", "quadrupole_coupling_size_MHz": 4.58, "highest_NQR_line_MHz": 2.39}, "Ni4": {"Vzz_1e21_V_per_m2": 2.66, "asymmetry": 0.72, "isotope": "61Ni", "quadrupole_coupling_size_MHz": 10.4, "highest_NQR_line_MHz": 5.64}, "Sb": {"Vzz_1e21_V_per_m2": 0.43, "asymmetry": 0.0, "Vzz_axis": "along c", "isotope": "121Sb", "quadrupole_coupling_size_MHz": 5.67, "highest_NQR_line_MHz": 1.7}, "Se1": {"Vzz_1e21_V_per_m2": 1.71, "asymmetry": 0.0}, "Se2": {"Vzz_1e21_V_per_m2": -6.34, "asymmetry": 0.0}}}, "ground_state": {"method": "r²SCAN", "program": "our DFT code", "energy_above_hull_meV_per_atom": 48, "magnetic_order": "ferromagnetic", "kind_of_order_is_decided_in_this_method": false}, "notes_on_the_results": {"notes": ["At Sb, a coarser mesh of k-points changes the gradient by 17%.", "By Löwdin's projections, Sb's p orbital along the axis of Vzz holds 1.24 electrons, and the two across it 1.22 each on average. These counts move charge from anions to cations, so they compare only between sites with like neighbours, and to about 0.03 electron. In our tests an imbalance of under 0.2 electron followed the gradient poorly.", "At Ni1, Ni2, Ni3, Ni4, Se1 and Se2, a coarser mesh of k-points may change the gradient by up to a quarter, or by 0.04 × 10²¹ V/m² where it is small.", "The remaining notes are on the crystal's structure and ground state.", "The magnetic order is undecided, since the lowest states are too close to rank with confidence. DFT often gives a metal weak moments that the real one lacks, so this one's may not be real."]}, "run_times": {"this_property": ["Our DFT code, r²SCAN single point with electric field gradients, 2 runs (9 atoms, spin-polarised): 97 s (1,600 k-points) and 4.3 min (3,456 k-points) on 16 vCPUs (AMD EPYC).", "Our DFT code, r²SCAN single point (9 atoms, 784 k-points, spin-polarised): 4.5 min on 4 vCPUs (AMD EPYC).", "Together these used 1.9 vCPU-hours."]}}